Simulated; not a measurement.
{"series": "Wet etching by HF, with 2 further water molecules: Si(OH)₃ bound to a bridging C", "what_changes": "the group that leaves", "about": "These values are gathered from the members' own records, and the series may have further members that aren't given here. A pair of members is compared in the methods that have both. The methods disagree on it if two put it in opposite orders, each by more than any stated margin, and it's otherwise too close to tell if one is within that margin. Signs are counted likewise. A percentage is null where the mean size is within the margin. Agreement between methods doesn't show that they're right.", "quantities": [{"quantity": "the free-energy barrier at 25 °C, in kJ/mol, as the largest rise from the separate reactants, their complex or an intermediate", "methods_and_checks": ["Each cluster is a free molecule, whose name gives the bond that breaks after a dash, or as atoms 1 and 2 of its SMILES, and one step's rate isn't a film's etch rate. The functionals' values are def2-TZVPD single points by PySCF 2.15.1, in SMD water unless another continuum is named, on B3LYP-D4's structures, which a learned potential proposed, and with B3LYP-D4's vibrations. Any CCSD(T) is Psi4 1.11's DLPNO, with MP2's correction to the basis limit and ωB97M-V's solvation. The separate reactants are the cluster alone, and the etchant with its waters, each at 1 mol/L but for water, which is pure. Every method's barrier is along the path whose top is the lowest found by ωB97M-V, though it may start from a minimum beside that path, and every method's highest free energy is on that same path, which needn't be the lowest by the other methods. These calculations missed their check against measurements. ωB97M-V's barriers are 13 kJ/mol (17%) off on average for molecules in water, and order 49 of 53 clearly different pairs rightly, but its differences are about as far off as the measured ones are large. Against films' etch rates it's 27 kJ/mol (30%) off for Si, Ge and their compounds, and 44 (54%) too low for metals' oxides. It orders only 24 of 35 clear pairs of films rightly, and wrongly makes nitride faster than silica in dilute HF, and Ge slower than Si in H₂O₂."], "members": [{"member": "Si(OH)₃–CH₃", "note": "Associative.", "ωB97M-V": 167.6, "PBE0-D3(BJ)": 165.8, "r²SCAN-D4": 149.8, "LC-ωPBE-D3(BJ)": 173.7, "CCSD(T)": 179.2, "ωB97M-V in C-PCM": 172.3}, {"member": "Si(OH)₃–CH₂SiH₃", "note": "Dissociative.", "ωB97M-V": 160.3, "PBE0-D3(BJ)": 153.3, "r²SCAN-D4": 139.8, "LC-ωPBE-D3(BJ)": 160.7, "CCSD(T)": 170.5, "ωB97M-V in C-PCM": 164.3}], "agreement": {"margin": 4.0, "all methods": {"on_each_member's_sign": {"agree": 2, "disagree": 0}, "on_each_pair's_order": {"agree": 1, "disagree": 0}}, "PBE0-D3(BJ) against ωB97M-V": {"on_each_member's_sign": {"agree": 2, "disagree": 0}, "on_each_pair's_order": {"agree": 1, "disagree": 0}, "mean_difference": -4.4, "mean_absolute_difference_as_percent_of_the_mean_size": 2.7, "mean_absolute_difference_in_changes_between_members_as_percent_of_their_mean_size": 71.2}, "r²SCAN-D4 against ωB97M-V": {"on_each_member's_sign": {"agree": 2, "disagree": 0}, "on_each_pair's_order": {"agree": 1, "disagree": 0}, "mean_difference": -19.1, "mean_absolute_difference_as_percent_of_the_mean_size": 11.7, "mean_absolute_difference_in_changes_between_members_as_percent_of_their_mean_size": 37.0}, "LC-ωPBE-D3(BJ) against ωB97M-V": {"on_each_member's_sign": {"agree": 2, "disagree": 0}, "on_each_pair's_order": {"agree": 1, "disagree": 0}, "mean_difference": 3.25, "mean_absolute_difference_as_percent_of_the_mean_size": 2.0, "mean_absolute_difference_in_changes_between_members_as_percent_of_their_mean_size": 78.1}, "CCSD(T) against ωB97M-V": {"on_each_member's_sign": {"agree": 2, "disagree": 0}, "on_each_pair's_order": {"agree": 1, "disagree": 0}, "mean_difference": 10.9, "mean_absolute_difference_as_percent_of_the_mean_size": 6.6, "mean_absolute_difference_in_changes_between_members_as_percent_of_their_mean_size": 19.2}, "ωB97M-V in C-PCM against ωB97M-V": {"on_each_member's_sign": {"agree": 2, "disagree": 0}, "on_each_pair's_order": {"agree": 1, "disagree": 0}, "mean_difference": 4.35, "mean_absolute_difference_as_percent_of_the_mean_size": 2.7, "mean_absolute_difference_in_changes_between_members_as_percent_of_their_mean_size": 9.6}}}, {"quantity": "the path's highest free energy above the separate reactants at 25 °C, in kJ/mol", "methods_and_checks": ["Each cluster is a free molecule, whose name gives the bond that breaks after a dash, or as atoms 1 and 2 of its SMILES, and one step's rate isn't a film's etch rate. The functionals' values are def2-TZVPD single points by PySCF 2.15.1, in SMD water unless another continuum is named, on B3LYP-D4's structures, which a learned potential proposed, and with B3LYP-D4's vibrations. Any CCSD(T) is Psi4 1.11's DLPNO, with MP2's correction to the basis limit and ωB97M-V's solvation. The separate reactants are the cluster alone, and the etchant with its waters, each at 1 mol/L but for water, which is pure. Every method's barrier is along the path whose top is the lowest found by ωB97M-V, though it may start from a minimum beside that path, and every method's highest free energy is on that same path, which needn't be the lowest by the other methods. These calculations missed their check against measurements. ωB97M-V's barriers are 13 kJ/mol (17%) off on average for molecules in water, and order 49 of 53 clearly different pairs rightly, but its differences are about as far off as the measured ones are large. Against films' etch rates it's 27 kJ/mol (30%) off for Si, Ge and their compounds, and 44 (54%) too low for metals' oxides. It orders only 24 of 35 clear pairs of films rightly, and wrongly makes nitride faster than silica in dilute HF, and Ge slower than Si in H₂O₂."], "members": [{"member": "Si(OH)₃–CH₃", "ωB97M-V": 167.6, "PBE0-D3(BJ)": 165.8, "r²SCAN-D4": 149.8, "LC-ωPBE-D3(BJ)": 173.7, "CCSD(T)": 179.2, "ωB97M-V in C-PCM": 172.3}, {"member": "Si(OH)₃–CH₂SiH₃", "ωB97M-V": 160.3, "PBE0-D3(BJ)": 153.3, "r²SCAN-D4": 139.8, "LC-ωPBE-D3(BJ)": 160.7, "CCSD(T)": 170.5, "ωB97M-V in C-PCM": 164.3}], "agreement": {"margin": 4.0, "all methods": {"on_each_member's_sign": {"agree": 2, "disagree": 0}, "on_each_pair's_order": {"agree": 1, "disagree": 0}}, "PBE0-D3(BJ) against ωB97M-V": {"on_each_member's_sign": {"agree": 2, "disagree": 0}, "on_each_pair's_order": {"agree": 1, "disagree": 0}, "mean_difference": -4.4, "mean_absolute_difference_as_percent_of_the_mean_size": 2.7, "mean_absolute_difference_in_changes_between_members_as_percent_of_their_mean_size": 71.2}, "r²SCAN-D4 against ωB97M-V": {"on_each_member's_sign": {"agree": 2, "disagree": 0}, "on_each_pair's_order": {"agree": 1, "disagree": 0}, "mean_difference": -19.1, "mean_absolute_difference_as_percent_of_the_mean_size": 11.7, "mean_absolute_difference_in_changes_between_members_as_percent_of_their_mean_size": 37.0}, "LC-ωPBE-D3(BJ) against ωB97M-V": {"on_each_member's_sign": {"agree": 2, "disagree": 0}, "on_each_pair's_order": {"agree": 1, "disagree": 0}, "mean_difference": 3.25, "mean_absolute_difference_as_percent_of_the_mean_size": 2.0, "mean_absolute_difference_in_changes_between_members_as_percent_of_their_mean_size": 78.1}, "CCSD(T) against ωB97M-V": {"on_each_member's_sign": {"agree": 2, "disagree": 0}, "on_each_pair's_order": {"agree": 1, "disagree": 0}, "mean_difference": 10.9, "mean_absolute_difference_as_percent_of_the_mean_size": 6.6, "mean_absolute_difference_in_changes_between_members_as_percent_of_their_mean_size": 19.2}, "ωB97M-V in C-PCM against ωB97M-V": {"on_each_member's_sign": {"agree": 2, "disagree": 0}, "on_each_pair's_order": {"agree": 1, "disagree": 0}, "mean_difference": 4.35, "mean_absolute_difference_as_percent_of_the_mean_size": 2.7, "mean_absolute_difference_in_changes_between_members_as_percent_of_their_mean_size": 9.6}}}, {"quantity": "the free energy of the whole reaction with the neutral reagent, between separate molecules with no explicit water at 25 °C, in kJ/mol", "methods_and_checks": ["Each cluster is a free molecule, whose name gives the bond that breaks after a dash, or as atoms 1 and 2 of its SMILES, and one step's rate isn't a film's etch rate. The functionals' values are def2-TZVPD single points by PySCF 2.15.1, in SMD water unless another continuum is named, on B3LYP-D4's structures, which a learned potential proposed, and with B3LYP-D4's vibrations. Any CCSD(T) is Psi4 1.11's DLPNO, with MP2's correction to the basis limit and ωB97M-V's solvation. The separate reactants are the cluster alone, and the etchant with its waters, each at 1 mol/L but for water, which is pure.", "Against eight measured equilibria, ωB97M-V's net reactions are 28 kJ/mol (109%) too favourable for the four in which HF replaces a borate's OH, and 6 (47%) off on average for the rest.", "Against the NBS tables (Wagman et al., J. Phys. Chem. Ref. Data 11, Suppl. 2, 1982), ωB97M-V in SMD hydrates a lone HF 14 kJ/mol (43%) too weakly, and a water 4 kJ/mol (16%) too strongly, which by itself makes the side with HF too high."], "members": [{"member": "Si(OH)₃–CH₃", "ωB97M-V": -133.4, "PBE0-D3(BJ)": -126.5, "r²SCAN-D4": -139.9, "LC-ωPBE-D3(BJ)": -127.5, "CCSD(T)": -135.2, "ωB97M-V in C-PCM": -139.3}, {"member": "Si(OH)₃–CH₂SiH₃", "ωB97M-V": -129.9, "PBE0-D3(BJ)": -123.0, "r²SCAN-D4": -136.6, "LC-ωPBE-D3(BJ)": -122.5, "CCSD(T)": -131.2, "ωB97M-V in C-PCM": -133.5}], "agreement": {"margin": 4.0, "all methods": {"on_each_member's_sign": {"agree": 2, "disagree": 0}, "on_each_pair's_order": {"agree": 0, "disagree": 0, "too_close_to_tell": 1}}, "PBE0-D3(BJ) against ωB97M-V": {"on_each_member's_sign": {"agree": 2, "disagree": 0}, "on_each_pair's_order": {"agree": 0, "disagree": 0, "too_close_to_tell": 1}, "mean_difference": 6.9, "mean_absolute_difference_as_percent_of_the_mean_size": 5.2, "mean_absolute_difference_in_changes_between_members_as_percent_of_their_mean_size": null}, "r²SCAN-D4 against ωB97M-V": {"on_each_member's_sign": {"agree": 2, "disagree": 0}, "on_each_pair's_order": {"agree": 0, "disagree": 0, "too_close_to_tell": 1}, "mean_difference": -6.6, "mean_absolute_difference_as_percent_of_the_mean_size": 5.0, "mean_absolute_difference_in_changes_between_members_as_percent_of_their_mean_size": null}, "LC-ωPBE-D3(BJ) against ωB97M-V": {"on_each_member's_sign": {"agree": 2, "disagree": 0}, "on_each_pair's_order": {"agree": 0, "disagree": 0, "too_close_to_tell": 1}, "mean_difference": 6.65, "mean_absolute_difference_as_percent_of_the_mean_size": 5.1, "mean_absolute_difference_in_changes_between_members_as_percent_of_their_mean_size": null}, "CCSD(T) against ωB97M-V": {"on_each_member's_sign": {"agree": 2, "disagree": 0}, "on_each_pair's_order": {"agree": 0, "disagree": 0, "too_close_to_tell": 1}, "mean_difference": -1.55, "mean_absolute_difference_as_percent_of_the_mean_size": 1.2, "mean_absolute_difference_in_changes_between_members_as_percent_of_their_mean_size": null}, "ωB97M-V in C-PCM against ωB97M-V": {"on_each_member's_sign": {"agree": 2, "disagree": 0}, "on_each_pair's_order": {"agree": 0, "disagree": 0, "too_close_to_tell": 1}, "mean_difference": -4.75, "mean_absolute_difference_as_percent_of_the_mean_size": 3.6, "mean_absolute_difference_in_changes_between_members_as_percent_of_their_mean_size": null}}}]}